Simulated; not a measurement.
{"formula": "CrMnFe", "space_group": "P3m1", "property": "electric field gradients and quadrupole couplings", "method": {"name": "r²SCAN", "program": "dft", "known_error": "In our tests on 74 crystals, none a known magnet or with a U, 83 quadrupole couplings lay typically 10% from the measured ones, but small ones can be far off, and in four salts with nearly degenerate d orbitals Fe's Mössbauer splittings were mostly 1.6 to 3 times too large."}, "notes": ["The gradients are for atoms at rest. Vzz is the tensor's principal value of largest size. A coupling is the size of eQVzz/h, for the isotope's tabulated quadrupole moment Q (Stone, IAEA, INDC(NDS)-0833, 2021).", "The gradients are those of the magnetic state, whose order, uneven filling of the orbitals or slight distortion can give a site a gradient or an asymmetry that the structure's symmetry forbids. Where it makes a site's atoms differ, the largest is given. An NQR line leaves out the hyperfine field of that order, which would split it.", "The remaining notes are on the crystal's structure and ground state.", "r²SCAN puts the magnetic metals Cr, Fe and Co too low in energy beside many of their compounds, so one that has been made can seem unstable, most of all where that element is among its competing phases.", "r²SCAN can give a metal moments that are too large, or that the real one lacks, and can choose the wrong order.", "r²SCAN's large moments on Mn made several metals' volumes over 5% too large in our tests."], "caution": "Some of these results are doubtful; see the notes after them.", "values": {"sites": {"Cr": {"Vzz_1e21_V_per_m2": 0.13, "asymmetry": 0.0, "isotope": "53Cr", "quadrupole_coupling_size_MHz": 0.483, "highest_NQR_line_MHz": 0.241}, "Mn": {"Vzz_1e21_V_per_m2": -0.63, "asymmetry": 0.0, "Vzz_axis": "along c (towards a neighbouring Mn)", "isotope": "55Mn", "quadrupole_coupling_size_MHz": 4.99, "highest_NQR_line_MHz": 1.5}, "Fe": {"Vzz_1e21_V_per_m2": -0.29, "asymmetry": 0.0}}}, "structure": {"cell": {"a": 4.072, "c": 2.594}, "sites": [["Cr", "1a", 0, 0, 0], ["Mn", "1b", "1/3", "2/3", 0.3232], ["Fe", "1c", "2/3", "1/3", 0.7022]], "relaxed_in": "r²SCAN", "starting_structure": "a calculated one from the Alexandria database"}, "ground_state": {"method": "r²SCAN", "program": "dft", "energy_above_hull_meV_per_atom": 186, "magnetic_order": "ferrimagnetic"}, "notes_on_the_results": {"notes": ["By Löwdin's projections, Mn's d orbitals hold 5.74 electrons, and dxy + dx²−y² − (dxz + dyz)/2 − dz² is +0.02, with z along the axis of Vzz. These counts move charge from anions to cations, so they compare only between sites with like neighbours, and to about 0.03 electron. A positive imbalance makes Vzz more positive, but uneven p orbitals, which aren't counted, often outweigh it.", "At Cr and Fe, a coarser mesh of k-points may change the gradient by up to a quarter, or by 0.04 × 10²¹ V/m² where it is small."]}, "run_times": {"this_property": ["r²SCAN single point with electric field gradients, 2 runs (3 atoms, spin-polarised): 92 s (11,979 k-points) and 3.2 min (30,375 k-points) on 16 vCPUs (Intel Xeon).", "r²SCAN single point (3 atoms, 6,400 k-points, spin-polarised): 2.8 min on 4 vCPUs (Intel Xeon).", "Together these used 88 vCPU-minutes."]}}